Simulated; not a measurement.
{"formula": "FeAl3", "space_group": "P4_2/mnm", "property": "Bader charges", "method": {"name": "r²SCAN, with Bader's analysis of the density", "program": "our DFT code", "known_error": "In our tests on over 100 crystals, our DFT code's and VASP's mean charges of an element differed by 0.01 e in the median, and by about 0.3 e at most, in perchlorates, where our DFT code's match a calculation with all the electrons."}, "notes": ["Sites are numbered by element in the order of the structure's list, and are given only where an element's atoms differ by 0.05 e or more.", "A Bader charge is not an oxidation state: in a salt it's usually smaller, and in an alloy it also counts how the atoms share the space.", "Our own script averages the atoms' charges, and gives any maximum of the density on a bond between two like atoms of a non-metal or metalloid to those atoms.", "The remaining notes are on the crystal's structure and ground state.", "r²SCAN puts the magnetic metals Cr, Fe and Co too low in energy beside many of their compounds, so one that has been made can seem unstable, most of all where that element is among its competing phases.", "In an intermetallic compound, boride, carbide or silicide of a transition metal, the gap in r²SCAN can be too wide as well as too narrow."], "values": {"mean_charges_e": {"Fe": -4.73, "Al": 1.58}, "charges_of_unlike_sites_e": {"Al1": 1.5, "Al2": 1.62}, "mean_basin_volumes_Å3": {"Fe": 33.7, "Al": 9.1}}, "structure": {"cell": {"a": 6.239, "c": 6.266}, "sites": [["Fe", "4f", 0.1545, 0.1545, 0], ["Al", "4c", 0, 0.5, 0], ["Al", "8j", 0.344, 0.344, 0.2628]], "relaxed_in": "r²SCAN", "starting_structure": "a calculated one from the Alexandria database"}, "ground_state": {"method": "r²SCAN", "program": "our DFT code", "energy_above_hull_meV_per_atom": 19, "magnetic_order": "none"}, "run_times": {"this_property": ["Our DFT code, r²SCAN single point with Bader charges (16 atoms, 150 k-points): 1.9 min on 4 vCPUs (AMD EPYC)."]}}